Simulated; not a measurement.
{"material": "amorphous Al₆₄Si₃₆ oxynitride with 47% N", "family": "silicate glasses and oxynitrides", "design": {"base": "Al", "second": "Si", "second_percent": 36, "third": null, "third_percent": 0, "fourth": null, "fourth_percent": 0, "nitrogen": 47}, "nominal_atomic_percent": {"Al": 27.11, "N": 27.09, "O": 30.55, "Si": 15.25}, "method": "One cell of this glass, which learned potentials quenched from the melt and DFT then relaxed. One cell's values scatter about the glass's. Springs kept the hot anions from pairing. So fast a quench leaves more disorder than a real glass has, and the composition may really crystallise or unmix. VASP then calculated the cells in r²SCAN+rVV10 at one k-point, without spin. A cell counts as relaxed if no force is over 0.15 eV/Å. A learned potential proposes how the ions follow a strain or a field, and directions in which it slides are pinned. That can leave one cell's modulus a fifth too high. The moduli are Voigt's averages, an upper bound. Neighbours are counted within 1.32 times the cation's usual distance to its three nearest anions, and their means are over the cations. The mean bond length averages each kind of bond's median. The formation energy is from the elements' crystals and molecules, whose runs had their own cutoff and k-meshes, with no correction. The electrons' responses are plain r²SCAN's. The spectrum is of independent electrons on a finer mesh, with the empty bands raised by HSE06's shift. Tauc's line is fitted where α is 30,000 to 200,000 per cm, and no gap is given where it ends well below the cells' lowest transitions. The index is at 633 nm, from ε∞ in a finite field, with that spectrum's dispersion.", "check_against_measurements": {"summary": "Against measurements on dense films and bulk glasses of oxides and oxynitrides, this method's mean error, and its root-mean-square error in a change, were: density 1% low and 5% (45 cases); Young's modulus 18% low and 21% (29 cases); index 1% high and 3% (34 cases); dielectric constant κ 3% low and 37% (76 cases); Tauc gap 13% low and 23% (31 cases, and 1 with no value). Over amorphous materials of all sorts, they were 1% high and 2% for 50 bond lengths, and 1% high and 13% for 53 coordination numbers. No formation energy or thermal conductivity was compared.", "properties": {"density": {"bar": "met", "least_change_taken_as_resolved": "12%"}, "Young's modulus": {"bar": "missed, with an error in a change of 21% (23% among films), against a bar of 11% and 64% for predicting no change", "least_change_taken_as_resolved": "26%"}, "refractive index": {"bar": "missed, with an error in a change of 4.1% among films, against a bar of 3.5% and 19% for predicting no change", "least_change_taken_as_resolved": "7%"}, "dielectric constant κ": {"bar": "missed, with an error in a change of 37% (45% among films), against a bar of 15% and 90% for predicting no change", "least_change_taken_as_resolved": "45%"}, "Tauc gap": {"bar": "missed, with an error in a change of 23%, against a bar of 9% and 39% for predicting no change", "least_change_taken_as_resolved": "26%"}, "mean bond length": {"bar": "missed, with an error in a change of 2.7% among films, against a bar of 2% and 22% for predicting no change", "least_change_taken_as_resolved": "4%"}, "mean coordination number": {"bar": "missed, with an error in a change of 13% (15% among films), against a bar of 10% and 69% for predicting no change", "least_change_taken_as_resolved": "17%"}}}, "atoms_in_the_cell": {"Al": 27, "N": 27, "O": 30, "Si": 15}, "density_g_per_cm3": 2.952, "youngs_modulus_gpa": 165.827, "mean_coordination": 4.167, "mean_bond_length_angstrom": 1.792, "formation_energy_ev_per_atom": -2.18, "static_dielectric_constant": 8.114, "refractive_index": 1.823, "tauc_gap_ev": 5.004, "bulk_modulus_gpa": 112.87, "shear_modulus_gpa": 66.059, "electronic_dielectric_constant": 3.25, "hse06_gap_between_levels_at_gamma_ev": 4.107, "failures": [], "structure_from_the_learned_potential": {"cubic_cell_side_angstrom": 10.42, "positions_angstrom": {"Al": [[10.339, 7.495, 2.09], [9.888, 1.995, 9.748], [4.844, 0.502, 9.025], [2.323, 1.038, 8.694], [0.911, 2.352, 1.954], [5.626, 5.208, 7.906], [2.497, 8.155, 1.822], [5.984, 8.691, 7.694], [10.141, 2.306, 7.192], [3.527, 3.211, 7.214], [4.761, 5.851, 0.587], [4.973, 9.55, 3.135], [1.571, 7.797, 4.886], [7.862, 0.13, 6.264], [1.027, 7.741, 9.332], [2.826, 5.858, 8.731], [9.997, 0.238, 4.6], [6.537, 0.987, 1.115], [9.806, 7.119, 6.676], [2.819, 0.533, 1.273], [4.982, 4.674, 4.916], [5.067, 3.247, 9.695], [4.009, 3.41, 2.101], [0.886, 4.926, 6.641], [7.282, 2.601, 7.559], [8.002, 10.032, 2.668], [8.577, 4.735, 8.462]], "N": [[3.796, 2.206, 8.758], [5.169, 0.485, 4.412], [9.691, 0.668, 6.468], [0.388, 9.127, 5.237], [5.441, 8.887, 9.505], [10.195, 8.431, 8.035], [6.385, 6.691, 0.747], [3.112, 8.27, 5.687], [0.197, 3.248, 0.544], [7.666, 9.361, 7.664], [6.342, 9.563, 1.751], [0.869, 8.419, 0.658], [4.42, 5.279, 9.249], [6.456, 1.269, 6.703], [8.951, 5.43, 10.138], [4.574, 9.937, 7.293], [8.881, 2.852, 8.48], [9.561, 0.081, 9.874], [0.587, 3.313, 5.941], [1.87, 10.217, 7.418], [8.123, 8.228, 10.225], [2.816, 7.86, 8.535], [6.731, 5.221, 4.833], [5.629, 7.22, 6.502], [3.665, 7.431, 0.704], [3.255, 10.29, 10.03], [1.568, 7.163, 3.138]], "O": [[0.845, 6.481, 5.809], [8.235, 10.3, 4.418], [5.158, 8.04, 3.906], [3.26, 9.683, 2.423], [1.197, 5.882, 9.578], [2.403, 4.665, 7.466], [7.314, 5.755, 7.573], [3.85, 5.943, 4.717], [2.719, 2.222, 1.833], [0.206, 1.792, 3.644], [4.543, 3.322, 3.829], [9.178, 4.051, 3.944], [8.105, 1.126, 1.796], [0.571, 5.703, 1.542], [8.121, 3.402, 6.202], [5.247, 1.72, 2.114], [5.978, 1.483, 9.978], [3.696, 1.877, 6.094], [0.867, 1.98, 8.583], [6.977, 2.639, 3.976], [0.985, 0.63, 1.312], [5.124, 3.996, 0.9], [6.412, 3.723, 8.629], [1.269, 4.077, 3.377], [8.758, 6.844, 2.055], [3.189, 5.037, 2.028], [8.416, 7.238, 5.672], [9.877, 5.509, 7.513], [9.649, 9.367, 2.293], [4.862, 4.23, 6.612]], "Si": [[3.06, 9.054, 7.156], [0.359, 9.767, 6.84], [4.456, 7.386, 5.192], [0.147, 3.328, 4.367], [0.072, 4.898, 0.191], [3.771, 8.559, 9.875], [7.094, 6.416, 6.003], [6.466, 8.387, 0.409], [7.75, 3.875, 4.713], [5.548, 1.96, 3.71], [8.767, 9.18, 8.941], [1.774, 5.488, 2.652], [4.929, 0.808, 6.109], [8.088, 6.615, 0.589], [10.345, 9.87, 0.819]]}}, "structure_relaxed_by_dft": {"cubic_cell_side_angstrom": 10.414, "positions_angstrom": {"Al": [[10.333, 7.486, 2.09], [9.882, 1.995, 9.748], [4.843, 0.501, 9.023], [2.327, 1.035, 8.694], [0.913, 2.357, 1.955], [5.621, 5.212, 7.904], [2.497, 8.147, 1.826], [5.983, 8.68, 7.695], [10.144, 2.306, 7.194], [3.519, 3.21, 7.212], [4.753, 5.841, 0.6], [4.967, 9.551, 3.124], [1.558, 7.791, 4.882], [7.859, 0.127, 6.254], [1.028, 7.739, 9.327], [2.824, 5.85, 8.732], [9.994, 0.235, 4.595], [6.541, 1.004, 1.114], [9.799, 7.105, 6.691], [2.817, 0.537, 1.268], [4.972, 4.671, 4.911], [5.072, 3.249, 9.683], [4.02, 3.393, 2.095], [0.883, 4.921, 6.646], [7.288, 2.6, 7.553], [7.998, 10.031, 2.667], [8.547, 4.726, 8.459]], "N": [[3.801, 2.202, 8.754], [5.173, 0.474, 4.411], [9.683, 0.673, 6.465], [0.387, 9.124, 5.235], [5.438, 8.877, 9.503], [10.19, 8.421, 8.033], [6.373, 6.687, 0.779], [3.107, 8.277, 5.671], [0.186, 3.242, 0.55], [7.662, 9.351, 7.655], [6.339, 9.57, 1.75], [0.872, 8.415, 0.659], [4.419, 5.268, 9.251], [6.457, 1.277, 6.689], [8.931, 5.42, 10.137], [4.577, 9.932, 7.292], [8.882, 2.85, 8.477], [9.549, 0.078, 9.866], [0.606, 3.303, 5.938], [1.868, 10.205, 7.419], [8.109, 8.211, 10.214], [2.814, 7.848, 8.525], [6.72, 5.235, 4.804], [5.623, 7.229, 6.479], [3.66, 7.423, 0.704], [3.25, 10.279, 10.019], [1.567, 7.154, 3.138]], "O": [[0.851, 6.479, 5.823], [8.227, 10.291, 4.417], [5.144, 8.029, 3.876], [3.256, 9.679, 2.417], [1.191, 5.877, 9.572], [2.398, 4.655, 7.474], [7.301, 5.771, 7.567], [3.838, 5.939, 4.703], [2.718, 2.223, 1.824], [0.191, 1.789, 3.638], [4.542, 3.318, 3.828], [9.179, 4.058, 3.945], [8.109, 1.136, 1.798], [0.576, 5.697, 1.536], [8.102, 3.425, 6.199], [5.243, 1.723, 2.115], [5.986, 1.48, 9.964], [3.703, 1.883, 6.086], [0.871, 1.973, 8.584], [6.979, 2.645, 3.967], [0.984, 0.633, 1.31], [5.132, 3.987, 0.894], [6.425, 3.733, 8.62], [1.271, 4.064, 3.369], [8.755, 6.838, 2.061], [3.193, 5.022, 2.017], [8.425, 7.221, 5.665], [9.861, 5.491, 7.515], [9.645, 9.362, 2.293], [4.852, 4.238, 6.609]], "Si": [[3.059, 9.048, 7.146], [0.358, 9.763, 6.838], [4.444, 7.388, 5.173], [0.15, 3.322, 4.368], [0.062, 4.888, 0.19], [3.767, 8.548, 9.869], [7.086, 6.418, 5.985], [6.458, 8.38, 0.423], [7.741, 3.888, 4.704], [5.55, 1.957, 3.717], [8.759, 9.172, 8.935], [1.78, 5.481, 2.648], [4.931, 0.808, 6.105], [8.072, 6.601, 0.602], [10.338, 9.865, 0.817]]}}, "run_times": ["melt and quench on the learned potential PET-MAD-S 1.6 (with VASP's single points, to correct its pressure), 6 runs (97 to 99 atoms): 4,805 to 7,198 s each on 4 vCPUs (AMD EPYC).", "r²SCAN+rVV10 relaxation in VASP, 6 runs (97 to 99 atoms): 236 to 407 s each on 16 vCPUs (AMD EPYC, Intel Xeon).", "r²SCAN response to a field in VASP, 4 runs (97 to 99 atoms): 511 to 791 s each on 16 vCPUs (AMD EPYC, Intel Xeon).", "r²SCAN+rVV10 force constants in VASP, 4 runs (97 to 99 atoms): 330 to 477 s each on 16 vCPUs (AMD EPYC, Intel Xeon).", "r²SCAN+rVV10 elastic constants in VASP, 6 runs (97 to 99 atoms): 501 to 1,346 s each on 16 vCPUs (AMD EPYC, Intel Xeon).", "HSE06 levels in VASP, 4 runs (97 to 99 atoms): 76 to 128 s each on 16 vCPUs (AMD EPYC).", "r²SCAN optical spectrum in VASP, 4 runs (97 to 99 atoms): 326 to 421 s each on 16 vCPUs (AMD EPYC)."]}